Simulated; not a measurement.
{"formula": "As2Te3", "space_group": "C2/m", "property": "the elastic constants, and the bulk, shear and Young's moduli, in a hybrid", "method": {"name": "small strains in a hybrid, starting from the crystal as relaxed in r²SCANh", "program": "dft", "run_in": "r²SCANh", "as_run": ["The DFT code strained the relaxed crystal in r²SCANh. Its stresses are corrected for a coarse k-mesh by runs of r²SCAN."], "by_quantity": ["bulk modulus: r²SCANh, Hill's mean"], "in_general": "The crystal is strained slightly along each independent direction, in the hybrid that relaxed it and its own magnetic order. Each cell's atoms are relaxed on a coarse k-mesh, and r²SCAN's change of stress on a fine one corrects for that, except in a magnetic or correlated insulator, or where a strain nearly closes r²SCAN's gap. The moduli are Hill's means at 0 K. The DFT code relaxes the crystal and each strained cell's atoms, and gives the stresses. Our own scripts combine them and fit the constants."}, "notes": ["The DFT code strained the relaxed crystal in r²SCANh. Its stresses are corrected for a coarse k-mesh by runs of r²SCAN."], "caution": "Some of these results are doubtful; see the notes after them.", "values": {"bulk_modulus_in_GPa": 17, "shear_modulus_in_GPa": 13, "Young's_modulus_in_GPa": 31}, "structure": {"cell": {"a": 15.102, "b": 4.007, "c": 10.222, "beta": 93.38}, "sites": [["As", "4i", 0.1198, 0, 0.4298], ["As", "4i", 0.2916, 0, 0.8595], ["Te", "4i", 0.1334, 0, 0.9732], ["Te", "4i", 0.2753, 0, 0.3301], ["Te", "4i", 0.4595, 0, 0.7113]], "relaxed_in": "r²SCANh", "starting_structure": "a measured one from the Crystallography Open Database"}, "notes_on_the_results": {"notes": ["Elastic constants in GPa (atoms relaxed under strains of about 1%, x along a and y in the plane of a and b): C₁₁ = 21.5, C₁₂ = 4.8, C₁₃ = 4.1, C₂₂ = 85.7, C₂₃ = 17.1, C₃₃ = 31.4, C₄₄ = 24.6, C₅₅ = 8.5, C₆₆ = 6.5, C₁₅ = −3.0, C₂₅ = 3.9, C₃₅ = −3.8, C₄₆ = 1.8.", "A polycrystal, by Hill's mean: bulk modulus 17.3 GPa, shear modulus 12.8 GPa, Young's modulus 30.7 GPa, Poisson's ratio 0.20. The crystal is so anisotropic that the mean is only a rough guide, since Reuss's and Voigt's bounds put the bulk modulus between 13.4 and 21.2 GPa and the shear modulus between 10.1 and 15.4 GPa.", "Held at r²SCANh's lattice and not its own, and with its atoms relaxed, r²SCAN gives a bulk modulus of 17.9 GPa and a shear modulus of 12.2 GPa."]}, "run_times": {"this_calculation": ["r²SCAN relaxation in a fixed cell for the elastic constants, 9 runs (10 atoms, 160 k-points): from 24 s (7 steps) to 73 s (8 steps) on 16 vCPUs, summing to 6.5 min.", "r²SCANh relaxation in a fixed cell for the elastic constants, 8 runs (10 atoms, 36 k-points, 6 steps): 31 to 79 s each on 16 vCPUs (AMD EPYC), summing to 6.2 min.", "r²SCAN single point for the elastic constants, 12 runs (10 atoms): from 6 s (36 k-points) to 15 s (160 k-points) on 4 vCPUs (AMD EPYC), summing to 1.9 min.", "r²SCAN single point for the elastic constants, 4 runs (10 atoms, 160 k-points): 8 to 13 s each on 16 vCPUs (AMD EPYC), summing to 39 s.", "Together these used 3.7 vCPU-hours."]}}